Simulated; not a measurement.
{"formula": "Ag3RuBr8", "space_group": "C222", "property": "relaxed structure and formation energy", "method": {"name": "r²SCAN+rVV10", "program": "dft"}, "notes": ["A learned potential took the relaxation's first steps, and DFT finished it. No distortion of lower symmetry was looked for, except any that an order of spins or orbitals brings, so the crystal may be unstable against one.", "The hull is built from a list of measured and predicted phases of these elements, in the same method. Most of those were relaxed by a learned potential and then loosely by DFT, which in a few left the potential's cell as it was.", "In our tests the cohesive energies of 22 transition metals missed by 0.4 eV per atom on average, and a compound carries its elements' errors in proportion.", "The states at the Fermi level are averaged over about 0.1 eV.", "A label such as Ag1 counts that element's sites, in the structure's order.", "The formation energy is relative to fcc Ag, hcp Ru and solid Br₂.", "Our list of phases has no other structure of this formula, so none was compared.", "Without a U, r²SCAN+rVV10 can turn an insulating oxide or halide with moments into a metal.", "The calculation leaves out spin–orbit coupling, which is strong on Ru, and can change or remove the moments, and with them the order and any gap.", "r²SCAN+rVV10 can give a metal moments that are too large, or that the real one lacks, and can choose the wrong order."], "structure": {"cell": {"a": 7.457, "b": 10.895, "c": 8.025}, "sites": [["Ag", "2a", 0, 0, 0], ["Ag", "4k", 0.25, 0.25, 0.7582], ["Ru", "2d", 0, 0, 0.5], ["Br", "4g", 0, 0.2432, 0], ["Br", "4h", 0, 0.2304, 0.5], ["Br", "8l", 0.2381, -0.0037, 0.7158]], "relaxed_in": "r²SCAN+rVV10", "before_relaxation": {"source": "a calculated one from the Alexandria database", "space_group": "C222", "cell": {"a": 7.625, "b": 11.602, "c": 8.193}, "sites": [["Ag", "2a", 0, 0, 0], ["Ag", "4k", 0.25, 0.25, 0.7571], ["Ru", "2d", 0, 0, 0.5], ["Br", "4g", 0, 0.2255, 0], ["Br", "4h", 0, 0.217, 0.5], ["Br", "8l", 0.2333, 0.0047, 0.714]]}}, "values": {"formation_energy_eV_per_atom": -0.363, "energy_above_hull_meV_per_atom": 12, "cohesive_energy_eV_per_atom": 2.7, "band_gap_eV": 0.0, "states_at_fermi_level_per_eV_per_atom": 0.5, "unenhanced_sommerfeld_coefficient_mJ_per_K2_per_mol_of_atoms": 1.19, "density_g_per_cm3": 5.42, "volume_Å3_per_atom": 27.16, "magnetic_order": "antiferromagnetic", "kind_of_order_is_decided_in_this_method": true, "net_moment_μB_per_formula_unit": 0.0, "dimensions_of_bonding": 3, "is_polar": false, "nearest_neighbours_Å": {"Ru–Br": 2.48, "Ag–Br": 2.65}, "neighbours": {"Ag1": "6 Br (2 at 2.65 and 4 at 2.89 Å) [AgBr₆ octahedron, angles 76 to 104°]", "Ag2": "6 Br (2 at 2.69, 2 at 2.79 and 2 at 2.80 Å) [AgBr₆ octahedron, angles 79 to 98°]", "Ru": "6 Br (4 at 2.48 and 2 at 2.51 Å) [RuBr₆ octahedron]", "Br1": "3 Ag (1 at 2.65 and 2 at 2.69 Å)", "Br2": "1 Ru at 2.51 Å and 2 Ag at 2.80 Å", "Br3": "1 Ru at 2.48 Å and 2 Ag at 2.79 and 2.89 Å"}, "shortest_distances_of_other_pairs_Å": {"Ag–Ag": 3.83, "Ag–Ru": 3.9}, "lowest_mixture_of_other_formulas": [{"formula": "Ag3Br4", "space_group": "C2/m", "share_of_atoms": 0.583, "formation_energy_eV_per_atom": -0.397, "structure_is_by_analogy": true}, {"formula": "RuBr4", "space_group": "Pbca", "share_of_atoms": 0.417, "formation_energy_eV_per_atom": -0.344, "structure_is_by_analogy": true}], "energy_above_that_mixture_meV_per_atom": 12}, "notes_on_the_results": {"notes": ["Through its 6 Br, Ag1 shares edges with 4 Ag and 2 Ru. Through its 6 Br, Ag2 shares edges with 2 Ag and 2 Ru, and corners with 4 Ag (Ag–Br–Ag 171 to 177°). Through its 6 Br, Ru shares edges with 6 Ag."], "on_the_method": {"known_error": "On compounds with a large volume per atom in our tests, it missed measured formation enthalpies by 0.06 eV per atom and volumes by 1.7% on average. Its competing phases and elements may have used any of our builds. Put on one zero, their energies agreed within 0.13 meV per atom in nine of ten, but about one magnetic run in fifty ended in another state."}}, "run_times": {"relaxation_and_ground_state": ["The learned potential PET-MAD, first guess at the structure, which DFT may not use (12 atoms): 16 s on 4 vCPUs (Intel Xeon).", "r²SCAN+rVV10 single point, 2 runs (12 atoms): 22 s (96 k-points, light settings) and 49 s (36 k-points, spin-polarised) on 4 vCPUs (Intel Xeon).", "r²SCAN+rVV10 single point, 20 runs (spin-polarised): from 14 s (12 atoms, 128 k-points, light settings) to 3.2 min (24 atoms, 144 k-points) on 16 vCPUs (Intel Xeon), summing to 14 min.", "r²SCAN+rVV10 relaxation (12 atoms, 128 k-points, spin-polarised, 6 steps): 53 s on 16 vCPUs (Intel Xeon).", "r²SCAN+rVV10 single point with band energies (24 atoms, 144 k-points, bands at 140 k-points, spin-polarised): 5.2 min on 16 vCPUs (Intel Xeon).", "Together these used 5.4 vCPU-hours."]}}